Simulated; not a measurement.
{"formula": "Cs3Ce2PuTe6", "space_group": "C2/m", "property": "magnetic ground state among collinear orders", "method": {"name": "r²SCAN+rVV10", "program": "dft", "known_error": "On compounds of Ce, Yb and the actinides in our tests, it told rightly whether a magnet has a net moment or is an antiferromagnet in 29 of 41, and gave moments to 30 of 43 that have no magnetic order."}, "notes": ["The moments are spins alone, and a site's is that within a sphere whose radius is about 0.4 of its atom's shortest bond.", "A label such as Te1 counts that element's sites, in the structure's order.", "The values with spin–orbit coupling rest on a further run, with no atom moved and the spins started along c. All the others leave it out. A small change in Ce's spin doesn't show that the coupling matters little.", "r²SCAN leaves the 4f electron of trivalent Ce at the Fermi level, which can make an insulator a metal. A partly filled 4f shell has several states in r²SCAN, and a calculation can end in one that is up to 0.1 eV per atom above the lowest.", "A partly filled 5f shell has several states in r²SCAN, and a calculation can end in one that is up to 0.1 eV per atom above the lowest, with another gap and another ranking of the magnetic orders.", "The moments on plutonium are the spins alone, without the orbital moment, which opposes the spin and is usually as large or larger. The real moments on plutonium, and their order, may be quite different, or they may vanish. With five 5f electrons plutonium's real moment is about 1 μB at most, and with six it is zero, so a larger spin here doesn't mean a larger real moment.", "Beside the open 4f shell of trivalent Ce, Eu or Yb, the gap in r²SCAN+rVV10 usually opens at the 4f levels, and was 4 to 8 times too narrow in our tests on five oxides.", "The moment on Ce is the spin alone, without the orbital moment, which opposes the spin and is usually larger."], "caution": "Some of these results are doubtful; see the notes after them.", "values": {"magnetic_order": "ferromagnetic", "kind_of_order_is_decided_in_this_method": false, "net_moment_μB_per_formula_unit": 7.0, "magnetisation_T": 0.16, "site_moments_μB": {"Ce": 1.04, "Pu": 4.97, "Te1": -0.04, "Te2": -0.05}, "with_spin_orbit": {"sizes_of_spin_moments_μB": {"Ce": 1.04, "Pu": 4.79}, "net_spin_moment_μB_per_formula_unit": 6.85}, "without_it_on_the_same_k_points": {"sizes_of_spin_moments_μB": {"Ce": 1.04, "Pu": 4.97}, "net_spin_moment_μB_per_formula_unit": 7.0}, "list_of_orders_from_another_structure_or_filling": [{"order": "spins opposed in all of the Ce–Ce pairs at 4.65 Å, half at 4.68 Å, 1/3 of the Ce–Pu pairs at 4.67 Å and half at 9.23 Å", "energy_meV_per_magnetic_atom": -123}, {"order": "spins opposed in all of the Ce–Ce pairs at 4.65 Å, half at 4.68 Å, 2/3 of the Ce–Pu pairs at 4.67 Å and half at 9.23 Å", "energy_meV_per_magnetic_atom": -122}, {"order": "spins opposed in none of the Ce–Ce pairs at 4.65 Å, none at 4.68 Å, all of the Ce–Pu pairs at 4.67 Å and none at 9.23 Å", "energy_meV_per_magnetic_atom": -122}, {"order": "Ce opposed to Pu (spins opposed in none of the Ce–Ce pairs at 4.65 Å, none at 4.68 Å, all of the Ce–Pu pairs at 4.67 Å and all at 9.23 Å)", "energy_meV_per_magnetic_atom": -45}, {"order": "parallel spins", "energy_meV_per_magnetic_atom": 0}]}, "structure": {"cell": {"a": 8.097, "b": 13.989, "c": 9.235, "beta": 107}, "sites": [["Cs", "2a", 0, 0, 0], ["Cs", "4g", 0, 0.3318, 0], ["Ce", "4h", 0, 0.1665, 0.5], ["Pu", "2d", 0, 0.5, 0.5], ["Te", "4i", 0.2355, 0, 0.6961], ["Te", "8j", 0.2299, 0.3354, 0.6952]], "relaxed_in": "r²SCAN+rVV10", "starting_structure": "a calculated one from the Alexandria database"}, "ground_state": {"method": "r²SCAN+rVV10", "program": "dft", "energy_above_hull_meV_per_atom": 0}, "notes_on_the_results": {"notes": ["By their coarse meshes of k-points, the list's energies can be several meV off.", "The magnetic order is undecided, since the lowest states are too close to rank with confidence. One of them has opposed spins and no net moment, and the values are for another.", "This is the lowest state found from 11 collinear starts. The list's distances and energies, per Ce or Pu atom, are from rougher runs with fewer k-points, on the structure to which parallel spins first relaxed. With the full k-points, the best other state lies 0.1 meV per Ce or Pu atom higher. Relaxing the crystal in its magnetic order failed or led to another order, so its structure is not its own minimum. The list leaves out further states, from −58 up.", "Parallel spins gain 385 meV per Ce or Pu atom by a distortion that changes the crystal's symmetry, to which an opposed order led, and the comparison allows for that. Much of that gain may come from another filling of the f orbitals, and not from the atoms' moves.", "The list is from before parallel spins gained 385 meV per Ce or Pu atom, so its differences hold much of that gain, and aren't couplings of the spins."]}}